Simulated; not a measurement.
{"formula": "AlV3O9", "space_group": "C2/c", "property": "point defect", "of": {"defect": "Tb on V's site", "site": ["V", "8f", 0.1248, 0.1031, 0.1823]}, "method": {"name": "HSE06 supercell at one k-point, with the atoms held where r²SCAN left them after a search in PBEsol, and corrected for its size, with the 4f electrons of Tb held in the core, as many as Tb³⁺ has", "program": "VASP 6.6.1, with our DFT code for the band gap and the permittivities, and pydefect 0.10.1 for the correction", "known_error": "This sort of defect wasn't checked systematically, but donors' levels deeper than 0.1 eV were 0.3 eV from measured ones on average, and anion vacancies' 0.5 eV; any level at which the 4f shell of Tb gains or loses an electron is missing, and so is any charge that needs one."}, "notes": ["Each charge's spin was chosen at a k-point that splits degenerate levels, and in PBEsol unless another came close there, so a higher one may be the true one. Only the nearest neighbours are listed, so longer bonds may be left out.", "In such a compound of V, HSE06's gap may be too wide as well as too narrow, and the levels' depths err with it.", "The remaining notes are on the crystal's structure and ground state.", "In our tests on thirteen oxides of pentavalent V, the gap in r²SCAN was from 13% narrower than the measured one to 30% wider, and more often wider."], "caution": "Some of these results are doubtful; see the notes after them.", "structure": {"cell": {"a": 13.834, "b": 6.854, "c": 9.838, "beta": 125.85}, "sites": [["Al", "4c", 0.25, 0.25, 0], ["V", "4e", 0, 0.4858, 0.25], ["V", "8f", 0.1248, 0.1031, 0.1823], ["O", "4a", 0, 0, 0], ["O", "8f", 0.0734, 0.3337, 0.1939], ["O", "8f", 0.1033, 0.3762, 0.9076], ["O", "8f", 0.1693, 0.0355, 0.8476], ["O", "8f", 0.2333, 0.1294, 0.1586]], "relaxed_in": "r²SCAN", "starting_structure": "a calculated one from the Alexandria database"}, "values": {"host_band_gap_eV": 3.9, "stable_charges": null, "transition_levels": [{"charges": "+2/+1", "above_valence_band_eV": 1.22, "below_conduction_band_eV": 2.68}, {"charges": "+1/-1", "above_valence_band_eV": null, "below_conduction_band_eV": null}, {"charges": "-1/-2", "above_valence_band_eV": 2.47, "below_conduction_band_eV": 1.42}]}, "ground_state": {"method": "r²SCAN", "program": "our DFT code", "energy_above_hull_meV_per_atom": 7, "magnetic_order": "none"}, "notes_on_the_results": {"notes": ["Charges from +2 to −2 were calculated, in a supercell of 78 atoms whose images lie 9.8 Å apart. There, at one mean-value k-point, away from Γ, VASP relaxed 20 defect structures with PBEsol, and then, with r²SCAN, the best at each charge that the defect held. A relaxation stops, often at its first step in the second functional, once it is predicted to gain under 4 meV more in the first or 8 meV in the second, and that gain is counted. One that runs out of steps may have up to 50 meV left. The size correction (after Kumagai and Oba) uses a static permittivity of 8.2 to 9.3 by axis. Of two sites it is on the one that is lowest at a charge of −2, by 0.36 eV in PBEsol. Its other charges were started only there, and on another site its levels may differ.", "VASP then ran HSE06 on five of the defect's structures and on the perfect cell, with the atoms held. Those are the states that were stable in r²SCAN or might become so, and the hybrid hasn't tested any other charge. The valence-band top is the perfect cell's highest level, moved by r²SCAN's step from its k-point to the true top, and the gap of 3.9 eV is HSE06's by our DFT code.", "The study in r²SCAN has these doubts. The closed shell at a charge of 0 came out unstable beside a stable open one, from whose structure it wasn't started. So a lower form or spin of it may have been missed, and its energy and levels aren't settled. That charge may be the lowest in mid-gap, so the energy there isn't settled. The hybrid ran only on its structures, so a level beside a charge of 0 isn't settled here either.", "As the Fermi level rises through the gap, the defect's charge seems to go from +2 to +1, then −1, then −2. (+2/+1) lies 1.22 eV above the valence-band top and 2.68 eV below the conduction-band bottom. (+1/−1) isn't settled, and came out 2.44 eV above the valence-band top and 1.45 eV below the conduction-band bottom. It takes more than one electron at once (negative U), and there the charge 0 lies 0.13 eV higher. (−1/−2) lies 2.47 eV above the valence-band top and 1.42 eV below the conduction-band bottom.", "Counting from the valence-band top, the study from r²SCAN's energies, in the same gap, has (+2/+1) at 1.13 eV; (+1/−1) at 2.29 eV; (−1/−2) at 2.43 eV. Not all of that study's levels are settled.", "At a charge of −2, it has 4 O at 2.01 to 2.25 Å, where V had 4 O at 1.66 to 1.76 Å, and lies 0.5 Å off the site, and one O atom has moved 1.1 Å away from the defect's site. At a charge of −1, with one unpaired electron and 85% of the atoms' spin on one O, it has 5 O at 2.13 to 2.50 Å, where V had 4 O at 1.66 to 1.76 Å, and lies 0.6 Å off the site, and one O atom has moved 1.1 Å away from the defect's site. At a charge of +1, with one unpaired electron and 95% of the atoms' spin on two O, it has 5 O at 2.07 to 2.42 Å, where V had 4 O at 1.66 to 1.76 Å, and lies 0.9 Å off the site, and one O atom has moved 2.3 Å off its site, and two O have formed a bond of 1.37 Å. At a charge of +2, with two unpaired electrons and 96% of the atoms' spin on two O, it has 4 O at 2.06 to 2.47 Å, where V had 4 O at 1.66 to 1.76 Å (of which 2 O are now 2.66 to 2.78 Å away), and lies 1.1 Å off the site, and one O atom has moved 2.6 Å off its site, and two O have formed a bond of 1.23 Å.", "At a charge of +1, HSE06 leaves a force of 1.7 eV/Å, net of any in the perfect cell, on an atom, so that state might gain up to some tenths of an eV by relaxing.", "At a charge of +1 and 0 at least one starting structure didn't settle, or rearranged the whole cell, and is left out. The 4f electrons of Tb are held in the core, so any band edge, level or trapping that they would bring is left out."]}, "run_times": {"this_property": ["Our DFT code, r²SCAN single point (26 atoms, 30 k-points): 6 s on 4 vCPUs (AMD EPYC 9R45).", "Our DFT code, HSE06 single point with band energies (26 atoms, 30 k-points, bands at 2 k-points): 2.6 min on 16 vCPUs (AMD EPYC).", "Our DFT code, r²SCAN single point with band energies (26 atoms, 60 k-points, bands at 4 k-points): 9 s on 16 vCPUs (AMD EPYC).", "Our DFT code, r²SCAN DFPT Γ-point phonons, permittivity and Born charges with their ground state (26 atoms, 45 k-points, further k-points of its own for the field's response): 61 s on 16 vCPUs (AMD EPYC).", "pydefect, finite-size charge corrections, 23 runs: 2 to 3 s each on 4 vCPUs, summing to 58 s.", "Its runs, timed or not, include those on the perfect crystal, and the semilocal search for the defect's structures."]}}